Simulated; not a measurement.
{"formula": "Rb2NaVCl6", "space_group": "Fm-3m", "property": "effective masses", "method": {"name": "r²SCAN+U+rVV10 without spin–orbit coupling or phonons, as the bare bands' conductivity masses, averaged over each edge's carriers at 300 K", "program": "The DFT code and BoltzTraP2 26.3.1"}, "notes": ["The distance to the next band is the least at one k-point, among the states within 0.1 eV of the edge.", "The masses are averaged over magnetic domains.", "A density-of-states mass is that of one band with both spins which would hold as many carriers.", "The moments are held in their order, which a real crystal may have lost at 300 K. Another order, even of nearly the same energy, can halve or double a heavy mass.", "These masses can depend strongly on the U, and with the same U two codes differed by a quarter in one of our tests. Real carriers in such a crystal may hop as small polarons, which are left out.", "The remaining notes are on the crystal's structure and ground state.", "In our tests on five chlorides and bromides, the gap in r²SCAN with a U was up to 1.5 eV too narrow.", "r²SCAN+U+rVV10 can choose the wrong magnetic order, or give one to a crystal that really has none."], "caution": "Some of these results are doubtful; see the notes after them.", "structure": {"cell": {"a": 10.108}, "sites": [["Rb", "8c", 0.25, 0.25, 0.25], ["Na", "4a", 0, 0, 0], ["V", "4b", 0.5, 0.5, 0.5], ["Cl", "24e", 0.2642, 0, 0]], "relaxed_in": "r²SCAN+U+rVV10 (U = 1 eV on V)", "starting_structure": "a calculated one from the Materials Project"}, "values": {"electron_mass_mₑ": 7.0, "electron_density_of_states_mass_mₑ": 3.3, "effective_density_of_conduction_states_at_300_K_per_cm3": 1.5e+20, "conduction_bottom_at": "Γ", "distance_to_the_next_conduction_band_of_its_spin_eV": 1.5, "distance_to_the_conduction_bottom_of_the_other_spin_eV": 1.18, "hole_mass_mₑ": 4.7, "hole_density_of_states_mass_mₑ": 5.0, "effective_density_of_valence_states_at_300_K_per_cm3": 2.8e+20, "valence_top_at": "X", "distance_to_the_next_valence_band_of_its_spin_eV": 0.06, "distance_to_the_valence_top_of_the_other_spin_eV": 0.81}, "ground_state": {"method": "r²SCAN+U+rVV10", "program": "dft", "energy_above_hull_meV_per_atom": 0, "magnetic_order": "ferromagnetic", "kind_of_order_is_decided_in_this_method": false}, "notes_on_the_results": {"notes": ["The gap of these bands, 1.45 eV, is well under HSE06's, 2.90, but HSE06 can overstate the gaps of such compounds, so either may be the nearer.", "The remaining notes are on the crystal's structure and ground state.", "The magnetic order is undecided, since the lowest states are too close to rank with confidence. The spins lie 7.1 Å or more apart and hardly couple, so they would be paramagnetic at all but the lowest temperatures.", "The gap depends on the order: in r²SCAN+U+rVV10 and on the same k-points, another state, with opposed spins and no net moment, has a gap that is 0.14 eV wider."], "on_the_method": {"known_error": "We have no test on magnets or on bands as narrow as its electrons' and holes', whose masses depend strongly on the functional and the U, and whose real carriers often hop as small polarons."}}, "run_times": {"this_property": ["r²SCAN+U+rVV10 single point with band energies, 5 runs (10 atoms, 6×6×6 k-mesh, spin-polarised): from 7 s (bands at 21 k-points) to 21 s (bands at 32 k-points) on 16 vCPUs, summing to 82 s.", "BoltzTraP2, band interpolation and Boltzmann transport (10 atoms, 3 bands, 208 irreducible k-points): 3 s on 4 vCPUs (AMD EPYC).", "Together these used 22 vCPU-minutes."]}}